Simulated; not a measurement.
{"formula": "HfFe6Ga6", "space_group": "Immm", "property": "surface energy and work function", "of": {"face": "(0 1 1)", "terminations": ["2 Fe, with 2 Ga at 0.98 Å beneath it as cut", "2 Ga, with Fe at 0.57 Å beneath it as cut"]}, "method": {"name": "r²SCAN on a slab", "program": "dft", "known_error": "In our r²SCAN tests on four faces of Fe and Ni, work functions were 0.25 to 1.0 eV too low, and Fe's mean surface energy matched measurement; other magnets' are untested."}, "notes": ["The slab was started in the crystal's magnetic order, and no other was tried at the face.", "The surface stress is rough: in our test on one face of a metal, it went from 0.8 to 1.9 N/m with the mesh and the thickness.", "The moments are sizes, for each element's outermost atoms, however deep those lie. Each is within a sphere whose radius is about 0.4 of its atom's shortest bond, so a change in that bond at the face changes the value by that alone.", "The cut breaks 26.7 Fe–Ga (2.52 to 2.57 Å), 26.7 Ga–Ga (2.70 to 3.17 Å), 6.7 Fe–Fe (2.48 Å) and 6.7 Hf–Fe (3.25 Å) bonds per nm², for the two new faces together.", "The slab's two sides differ, so its energy and stress are their means, and any pair of numbers is in the order of the terminations.", "The slab is bare and stoichiometric. A learned potential (PET-OMat) chose its cut and starting positions, from which r²SCAN relaxed it, with its middle held. A reconstruction may have been missed, and no other thickness was tried.", "The values leave out spin–orbit coupling.", "The remaining notes are on the crystal's structure and ground state.", "r²SCAN can give a metal moments that are too large, or that the real one lacks, and can choose the wrong order."], "structure": {"cell": {"a": 4.982, "b": 8.441, "c": 8.554}, "sites": [["Hf", "2a", 0, 0, 0], ["Fe", "4h", 0, 0.2584, 0.5], ["Fe", "8k", 0.25, 0.25, 0.25], ["Ga", "4g", 0, 0.3312, 0], ["Ga", "4i", 0, 0, 0.3424], ["Ga", "4j", 0.5, 0, 0.1792]], "relaxed_in": "r²SCAN", "starting_structure": "a calculated one from the Materials Project", "slab": {"atoms": 26, "thickness_A": 12.0, "surface_cell": {"a": 4.98, "b": 6.5, "gamma": 67.5}}}, "values": {"mean_surface_energy_J_per_m2": 1.92, "work_function_eV": [4.03, 4.59], "mean_tensile_surface_stress_averaged_over_directions_N_per_m": 1.7, "outer_atoms_move_out_from_slab_middle_A": [{"Fe": -0.16}, {"Ga": -0.03}], "moment_within_spheres_of_topmost_atoms_μB": [{"Fe": 2.92}, {"Fe": 2.76}], "their_moment_within_spheres_in_the_crystal_μB": [{"Fe": 2.53}, {"Fe": 2.53}]}, "ground_state": {"method": "r²SCAN", "program": "dft", "energy_above_hull_meV_per_atom": 0, "magnetic_order": "ferromagnetic"}, "notes_on_the_results": {"notes": ["Another cut of this face gives 1.93 J/m²."]}, "run_times": {"this_property": ["The learned potential PET-OMat, first guess at the structure, which DFT may not use (13 atoms): 7 s on 4 vCPUs (Intel Xeon).", "The learned potential PET-OMat, screening and relaxations of candidate slabs, 3 runs (at most 96 atoms): from 1.9 min (1 face) to 4.5 min (12 faces) on 16 vCPUs (AMD EPYC), summing to 8.6 min.", "r²SCAN relaxation in a fixed cell, 4 runs (spin-polarised, cell with vacuum): from 1.7 min (26 atoms, 64 k-points, 4 steps) to 2.9 min (52 atoms, 24 k-points, 5 steps) on 16 vCPUs (AMD EPYC), summing to 9.9 min.", "r²SCAN single point, 8 runs (spin-polarised): from 53 s (13 atoms, 11×11×11 k-mesh) to 3.5 min (39 atoms, 81 k-points, cell with vacuum) on 16 vCPUs (AMD EPYC), summing to 18 min.", "Together these used 9.7 vCPU-hours.", "These runs were for 4 cuts of its faces together."]}}